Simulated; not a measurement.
{"series": "desorption of a radical, as the crystal changes (reaction: CH₃* → CH₃(g); face: (111)A-2×2; cover of the other sites: none; other atom's group: nothing)", "what_changes": "the crystal", "about": "These values are gathered from the members' own records, and the series may have further members that aren't given here. A pair of members is compared in the methods that have both. The methods disagree on it if two put it in opposite orders, each by more than any stated margin, and it's otherwise too close to tell if one is within that margin. Signs are counted likewise. A percentage is null where the mean size is within the margin. Agreement between methods doesn't show that they're right.", "quantities": [{"quantity": "the desorption energy, in eV", "methods_and_checks": ["Plane-wave PAW DFT on slabs in the DFT code, with no zero-point terms. A learned potential proposed the structures, r²SCAN+rVV10 converged them, and any other method is a single point on those. Too few measurements were found to check this sort of step. Against the measured barrier to methyl's desorption from GaAs(001), whose face and coverage needn't be ours, r²SCAN+rVV10 was 0.37 eV too low (19% of its size). On the same structures the error was 0.26 eV (13%) in HSE06-D3(BJ), 0.36 eV (18%) in rev-vdW-DF2, 0.74 eV (38%) in RPBE. RPBE has no dispersion term, so can put a state that dispersion binds, as it does a large adsorbed molecule, far too high. The methods' agreement is therefore also counted without it."], "members": [{"member": "GaAs, at a surface Ga atom", "r²SCAN+rVV10": 1.5, "HSE06-D3(BJ)": 1.4, "rev-vdW-DF2": 1.68, "RPBE": 1.38}, {"member": "InP, at a surface In atom", "r²SCAN+rVV10": 1.02, "HSE06-D3(BJ)": 0.96, "rev-vdW-DF2": 1.17, "RPBE": 0.93}], "agreement": {"margin": 0.03, "all methods but RPBE": {"on_each_member's_sign": {"agree": 2, "disagree": 0}, "on_each_pair's_order": {"agree": 1, "disagree": 0}}, "all methods": {"on_each_member's_sign": {"agree": 2, "disagree": 0}, "on_each_pair's_order": {"agree": 1, "disagree": 0}}, "HSE06-D3(BJ) against r²SCAN+rVV10": {"on_each_member's_sign": {"agree": 2, "disagree": 0}, "on_each_pair's_order": {"agree": 1, "disagree": 0}, "mean_difference": -0.08, "mean_absolute_difference_as_percent_of_the_mean_size": 6.3, "mean_absolute_difference_in_changes_between_members_as_percent_of_their_mean_size": 8.3}, "rev-vdW-DF2 against r²SCAN+rVV10": {"on_each_member's_sign": {"agree": 2, "disagree": 0}, "on_each_pair's_order": {"agree": 1, "disagree": 0}, "mean_difference": 0.165, "mean_absolute_difference_as_percent_of_the_mean_size": 13.1, "mean_absolute_difference_in_changes_between_members_as_percent_of_their_mean_size": 6.3}, "RPBE against r²SCAN+rVV10": {"on_each_member's_sign": {"agree": 2, "disagree": 0}, "on_each_pair's_order": {"agree": 1, "disagree": 0}, "mean_difference": -0.105, "mean_absolute_difference_as_percent_of_the_mean_size": 8.3, "mean_absolute_difference_in_changes_between_members_as_percent_of_their_mean_size": 6.3}}}]}